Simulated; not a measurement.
{"formula": "NaCuSnO3", "space_group": "Pnma", "property": "orbital make-up of the electronic states", "method": {"name": "r²SCAN, with Löwdin's projections of the states", "program": "our DFT code", "known_error": "In our tests on 61 crystals, our DFT code and VASP agreed within 0.05 eV on a centre and 1 point on a share nine times in ten, but another choice of orbitals often changes a share by 10 to 60% of itself, and typically moves a centre by 0.1 eV, or by 0.3 for an early metal's d and 0.7 for a metal's p."}, "notes": ["Our DFT code projects the states on free atoms' orbitals, made orthogonal by Löwdin's method, and our own script averages over energy, so counts and shares are approximate.", "A shell's centre is the mean energy of the middle 80% of its filled states, over all its element's atoms, and its marks are the means around their 10% and 90% points. Its count includes its share of the bonds, so a formally empty shell has one too.", "What a shell has below the lowest energy that is counted, as in the 2s bands of N, O and F, is left out, so its count can be short.", "Energies are from the valence-band top, and states are counted down to −12 eV, or −17 for Sn 5s. A shell may have gaps between its marks, so its centre is a mean and needn't be a level. Weight in a distant band can pull a mark far out, and the centre too.", "The shares of the highest filled and the lowest empty state are means over any states that are degenerate with them. Those within 0.3 eV can differ, since a flatter band nearby can outweigh that state.", "These states are calculated without spin–orbit coupling, which would split Sn 5p.", "The remaining notes are on the crystal's structure and ground state.", "r²SCAN binds monovalent Cu in oxides too weakly against divalent Cu and the metal, by about 0.1 eV for each Cu atom in our test against measurement. So it makes Cu₂O unstable against CuO and Cu, though the real one is stable.", "r²SCAN puts Cu's and Ag's filled d levels too high, so such a compound's gap is typically 0.8 to 1.5 eV too narrow, and can close."], "caution": "Some of these results are doubtful; see the notes after them.", "values": {"filled_shells": {"Cu 3d": {"electrons_per_atom": 9.6, "centre_eV": -1.46, "lower_mark_eV": -3.5, "upper_mark_eV": -0.5}, "Sn 5s": {"electrons_per_atom": 0.7, "centre_eV": -8.06, "lower_mark_eV": -8.5, "upper_mark_eV": -5.8}, "Sn 5p": {"electrons_per_atom": 0.9, "centre_eV": -5.51, "lower_mark_eV": -6.7, "upper_mark_eV": -3.6}, "O 2p": {"electrons_per_atom": 5.1, "centre_eV": -4.1, "lower_mark_eV": -6.8, "upper_mark_eV": -2.0}}, "shares_within_0.3_eV_of_the_valence_band_top_percent": {"Cu 3d": 69, "O 2p": 16, "the rest": 14}, "shares_within_0.3_eV_of_the_conduction_band_bottom_percent": {"Sn 5s": 19, "Cu 3d": 13, "O 2p": 13, "Sn 5p": 1, "the rest": 54}, "shares_of_the_highest_filled_state_percent": {"Cu 3d": 70, "O 2p": 18, "the rest": 12}, "shares_of_the_lowest_empty_state_percent": {"Sn 5s": 18, "Cu 3d": 15, "O 2p": 9, "Sn 5p": 1, "the rest": 57}}, "structure": {"cell": {"a": 12.164, "b": 3.189, "c": 8.438}, "sites": [["Na", "4c", 0.2259, 0.25, 0.1289], ["Cu", "4c", 0.0895, 0.25, 0.4744], ["Sn", "4c", 0.0289, 0.25, 0.8339], ["O", "4c", 0.0603, 0.25, 0.2602], ["O", "4c", 0.1473, 0.25, 0.6741], ["O", "4c", 0.4086, 0.25, 0.4776]], "relaxed_in": "r²SCAN", "starting_structure": "a calculated one from the Open Quantum Materials Database"}, "ground_state": {"method": "r²SCAN", "program": "our DFT code", "energy_above_hull_meV_per_atom": 67, "magnetic_order": "none"}, "notes_on_the_results": {"notes": ["The rest of the states lies in shells that aren't named, such as most elements' outer s, or in no orbital, as between the atoms. At the conduction-band bottom it is so large that the named shells are a poor description. Most metals' empty p shells aren't projected on, so their neighbours' counts and shares take in part of that weight."]}, "run_times": {"this_property": ["Our DFT code, r²SCAN single point with density of states (24 atoms, 108 k-points, 595-point k-mesh for the density of states): 38 s on 16 vCPUs (Intel Xeon)."]}}